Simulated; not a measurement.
{"formula": "Co2MnSn", "space_group": "Fm-3m", "property": "relaxed structure and ground state", "method": {"name": "r²SCAN+D3", "program": "dft", "in_general": "The crystal is relaxed with density functional theory in a plane-wave PAW code, using r²SCAN+D3, with spin. That is r²SCAN, a meta-GGA functional, with the D3(BJ) correction for dispersion forces. DFT starts from a learned potential's guess (PET-MAD or PET-OMat) where that lies near the starting structure, and from the starting structure too where the guess goes far. A few collinear magnetic orders are tried wherever a moment survives, and the relaxation keeps the starting symmetry unless such an order lowers it. All this is at 0 K, for perfectly ordered crystals, without zero-point energy, spin–orbit coupling or a Hubbard U. D3 adds an attraction between pairs of atoms, whose strength goes by their elements and their numbers of neighbours. It is used with Becke–Johnson damping and without its three-body term. D4 has one, but its pair terms differ too, since they depend on charges and have other fitted numbers. In the binding between layers, chains or molecules, that difference outweighed the triples in about half of 38 crystals that we compared. For some elements the pairs' strength can change abruptly with the number of neighbours, which put steps of up to 75 meV per atom in the energies of their measured crystals as we scaled the cells. Such steps turned up with Cr, Mn, Fe, Co, Ni, Ge, Mo, Tc, Ru, Pd, In, Sn, W, Re, Tl and Pb, though seldom with some of them.", "caveats": ["Grey tin, the reference for Sn, really lies about 0.02 eV per atom below white tin, the metal (Mehl et al., arXiv:2010.07168), and r²SCAN makes that 0.13. So a metal's formation energy can be about 0.1 eV too high for each Sn atom, as our fit to measured intermetallics also finds, with a wide scatter. That changes its energy above competing phases only as far as elemental Sn is one of those competing phases.", "In our tests, without D3, r²SCAN made most magnetic metals' net moments too large, a few by over half. A weak moment can be several times too large, and even a large one may not be real.", "r²SCAN puts the magnetic metals Cr, Fe and Co too low in energy beside many of their compounds, so one that has been made can seem unstable, most of all where that element is among its competing phases. In our tests, the formation energies of CoSb, Co₂P, Zr₂Co, HfCo₂, FeGe, FeSi and Cr₃Si lay about 0.1 to 0.2 eV per atom above measured ones, but those of Pt's alloys with Cr or Fe (CrPt₃, FePt, FePt₃ and Fe₃Pt) lay about as far below."]}, "notes": ["r²SCAN puts the magnetic metals Cr, Fe and Co too low in energy beside many of their compounds, so one that has been made can seem unstable, most of all where that element is among its competing phases. In our tests, the formation energies of CoSb, Co₂P, Zr₂Co, HfCo₂, FeGe, FeSi and Cr₃Si lay about 0.1 to 0.2 eV per atom above measured ones, but those of Pt's alloys with Cr or Fe (CrPt₃, FePt, FePt₃ and Fe₃Pt) lay about as far below. Grey tin, the reference for Sn, really lies about 0.02 eV per atom below white tin, the metal (Mehl et al., arXiv:2010.07168), and r²SCAN makes that 0.13. So a metal's formation energy can be about 0.1 eV too high for each Sn atom, as our fit to measured intermetallics also finds, with a wide scatter. That changes its energy above competing phases only as far as elemental Sn is one of those competing phases.", "In our tests, without D3, r²SCAN made most magnetic metals' net moments too large, a few by over half. A weak moment can be several times too large, and even a large one may not be real.", "The dispersion term of r²SCAN+D3 can change abruptly with an atom's number of neighbours. As we scaled measured crystals' cells, this put steps of up to 75 meV per atom in the energies of some with Mn, and of up to 15 meV per atom in the energies of some with Co, and of up to 6 meV per atom in the energies of some with Sn. We didn't check this crystal or its elements' references for such a step. One could make its cell and energy wrong."], "values": {"volume_Å3_per_atom": 12.98, "density_g_per_cm3": 9.32, "formation_energy_eV_per_atom": -0.17, "band_gap_eV": 0.0, "magnetic_order": "ferromagnetic", "net_spin_moment_μB_per_formula_unit": 5.17, "largest_atomic_spin_moment_μB": 3.37}, "structure": {"cell": {"a": 5.922}, "sites": [["Co", "8c", 0.25, 0.25, 0.25], ["Mn", "4a", 0, 0, 0], ["Sn", "4b", 0.5, 0.5, 0.5]], "relaxed_in": "r²SCAN+D3", "starting_structure": "a measured one from the Crystallography Open Database", "before_relaxation": {"space_group": "Fm-3m", "cell": {"a": 6.01}, "sites": [["Co", "8c", 0.25, 0.25, 0.25], ["Mn", "4a", 0, 0, 0], ["Sn", "4b", 0.5, 0.5, 0.5]]}}, "measured": ["Measured at an unlisted temperature: a = 6.010 Å (Monatshefte für Chemie 107, 977, 1976; COD 1525316). The relaxed volume is 4.3% smaller."], "notes_on_the_results": {"notes": ["Relaxed Co₂MnSn: space group Fm-3m, 4 atoms in the primitive cell, 12.98 Å³ per atom, 9.32 g/cm³", "Neighbours: Co has 4 Sn at 2.56 Å, 4 Mn at 2.56 Å and 6 Co at 2.96 Å. Mn has 8 Co at 2.56 Å and 6 Sn at 2.96 Å. Sn has 8 Co at 2.56 Å and 6 Mn at 2.96 Å.", "Formation energy: −0.170 eV per atom, from ferromagnetic fcc Co (space group Fm-3m; r²SCAN+D3 puts this form 24 meV per atom lower than hcp Co), antiferromagnetic δ-Mn (space group Im-3m, not its usual form) and grey Sn (space group Fd-3m).", "Magnetism: ferromagnetic, with a net moment of 5.17 μB per formula unit (μ₀M = 1.160 T). The moments within atomic spheres, whose radii are about 0.4 of each atom's shortest bond and so grow with it, are Co 1.06, Mn 3.37, Sn −0.06 μB.", "This is the lowest state found from eight collinear starts. On the structure relaxed from parallel spins, rougher runs with fewer k-points give the states these energies in meV per Co or Mn atom, by the share of pairs that are opposed: parallel, 0; 1/4 of Co–Mn at 2.56 Å and 1/3 of Co–Co at 2.96 Å, +105; 1/4 of Co–Mn at 2.56 Å and half of Co–Co at 2.96 Å (1.3 μB on Co), +127. With each relaxed and with the full k-points, the best other state of short period lies 113 meV per Co or Mn atom higher. An order that turns over less often, as with two layers up and two down, or unevenly, as with one spin in four, lies closer to parallel spins, at +105 meV per Co or Mn atom in the rougher runs, but isn't counted as the best other state. The list leaves out further states, from +167 up.", "Band gap (r²SCAN+D3): none, so it is a metal. The density of states at the Fermi level, averaged over about 0.1 eV, is 0.36 per eV per atom. Its spin polarisation is 36%, in favour of the majority spin."]}, "run_times": {"this_calculation": ["r²SCAN+D3 single point, 10 runs (spin-polarised): from 5 s (4 atoms, 9×9×9 k-mesh, light settings) to 59 s (8 atoms, 432 k-points, light settings) on 4 vCPUs, summing to 3.7 min.", "r²SCAN+D3 single point (16 atoms, 216 k-points, spin-polarised, light settings): 13 s on 16 vCPUs (AMD EPYC).", "r²SCAN+D3 relaxation (4 atoms, 9×9×9 k-mesh, spin-polarised, 4 steps): 32 s on 4 vCPUs (Intel Xeon).", "r²SCAN+D3 relaxation, 3 runs (spin-polarised): from 12 s (4 atoms, 16×16×16 k-mesh, 3 steps) to 89 s (8 atoms, 392 k-points, 8 steps) on 16 vCPUs (AMD EPYC), summing to 2.0 min.", "r²SCAN+D3 single point with band energies (4 atoms, 16×16×16 k-mesh, bands at 145 k-points, spin-polarised): 20 s on 4 vCPUs (AMD EPYC).", "s-dftd3, D3 dispersion energies at several volumes (4 atoms): 1 s on 4 vCPUs (AMD EPYC).", "Together these used 55 vCPU-minutes."]}}